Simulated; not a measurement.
{"formula": "Co3SnN", "space_group": "Fd-3m", "property": "a calculation that gave no result", "of": {"calculation": "magnetocrystalline anisotropy", "settings": {"functional": "r2SCAN", "self-consistent": false}}, "method": {"name": "magnetocrystalline anisotropy, for the crystal as relaxed in r²SCAN", "program": "dft"}, "notes": ["The remaining notes are on the crystal's structure and ground state.", "A non-collinear magnetic order, of which none was calculated, may be lower.", "r²SCAN can give a metal moments that are too large, or that the real one lacks, and can choose the wrong order.", "r²SCAN puts the magnetic metals Cr, Fe and Co too low in energy beside many of their compounds, so this crystal's energy above the hull may be too high."], "caution": "The crystal's structure or ground state is in some doubt; see the notes after the results.", "structure": {"origin_choice": 2, "cell": {"a": 9.965}, "sites": [["Co", "48f", 0.4364, 0.125, 0.125], ["Sn", "16c", 0, 0, 0], ["N", "16d", 0.5, 0.5, 0.5]], "relaxed_in": "r²SCAN", "starting_structure": "a calculated one from the Open Quantum Materials Database"}, "ground_state": {"method": "r²SCAN", "program": "dft", "energy_above_hull_meV_per_atom": 42, "magnetic_order": "antiferromagnetic"}, "notes_on_the_results": {"notes": ["The anisotropy is not settled, since the spins' response to spin–orbit coupling comes out unstable. An unstable response may be the method's fault, or the calculated collinear order may be no minimum.", "The remaining notes are on the crystal's structure and ground state.", "In its magnetic order, a distortion strains the crystal by up to 0.3% and shifts atoms by up to 0.01 Å, which is averaged out in the structure that is given."]}, "run_times": {"this_calculation": ["r²SCAN single point with force-theorem magnetic anisotropy, stopped by an error, 3 runs (20 atoms, 6×6×6 k-mesh, spin-polarised): 3.0 to 7.3 min each on 16 vCPUs, summing to 14 min."]}}